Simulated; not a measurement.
{"material": "amorphous SiO₂/largely crystalline HfO₂ with an oxide layer of 50% Al and 50% Hg", "family": "dipole layers between amorphous silica and largely crystalline hafnia", "design": {"dopant": "Hg", "codopant": "Al", "share": 50}, "added_cations_1e14_per_cm2": {"Al": 3.63, "Hg": 3.63}, "method": "Learned potentials made this structure. NEP89 quenched the two films, and PET-MAD relaxed them, and then, with every mass set to 25 u, melted the middle of the stack at 5000 K, held it at 3200 K for 4.5 ps, cooled it to 1400 K in 9 ps and then to 100 K, and relaxed it. r²SCAN at 500 eV (PAW, Γ point, dipole correction) then relaxed it for up to 12 steps, towards 0.12 eV/Å. Atoms tagged 0 stayed where the potentials put them, and those tagged 2 moved as one body. The undoped stacks' and crystalline oxides' values were calculated beforehand in the DFT code, with the same PAW files. A threshold shift is the vacuum step of a blank, which is the same stack with a layer of HfO₂, less this stack's.", "check_against_measurements": "This method missed its check: for six elements, differences between mean shifts were 0.32 V off, where 0.25 was allowed and predicting no change gives 0.44. That supports a large change's direction, and not its size. The other quantities are unchecked. Measured with Al alone, in other stacks: +40 mV for each 10¹⁴/cm² (Suarez-Segovia et al., IEEE Electron Device Letters), and +0.12 V for 0.56 nm of its oxide (Zheng et al., IEEE Transactions on Electron Devices, 2022). No measured shift was compared for Hg.", "limits": "There is no silicon channel, gate metal or fixed charge, and the layer was put at the interface by hand. The potentials have no explicit long-range electrostatics. PET-MAD's energies favour large dipoles more than r²SCAN's do, so it probably exaggerates differences between layers. The slab's free faces can set its gap. The melt's height is fixed by an assumed volume for each oxide, which the added thickness mostly repeats.", "note": "This is one small glass. Its step scatters from glass to glass by 0.6 to 1.2 V, depending on the layer, so only the mean of many is a prediction. A state's shares are as the DFT code divides it among the atoms, and another division would give other shares.", "zero_of_the_shifts": "The blank only adds HfO₂ to HfO₂, which should shift nothing, yet its vacuum step lies 0.26 ± 0.05 V from that of the stack with no layer, for an unknown cause. So the zero of these shifts is unsure by about that much, and those from the blank were mostly more negative than the measured ones.", "threshold_shift_of_all_cells_V": {"mean": -0.323, "standard_error": 0.075, "cells": 103, "mean_from_the_stack_with_no_layer": -0.052}, "r2SCAN": {"vacuum_step_hafnia_less_silica_eV": -0.097, "slab_gap_eV": 0.567, "highest_filled_state_shares": {"O": 0.96, "Si": 0.0, "Hf": 0.04, "Hg": 0.0, "Al": 0.0}, "lowest_empty_state_shares": {"O": 0.49, "Si": 0.02, "Hf": 0.02, "Hg": 0.47, "Al": 0.0}, "threshold_shift_V": -0.819, "largest_force_left_eV_per_angstrom": 0.636, "dopants": {"Al": {"effective_coordination_number": 4.03, "oxygen_bond_angstrom": 1.803, "share_of_its_oxygens_on_Si": 0.31, "share_of_its_oxygens_on_Hf": 0.88}, "Hg": {"effective_coordination_number": 3.14, "oxygen_bond_angstrom": 2.21, "share_of_its_oxygens_on_Si": 0.77, "share_of_its_oxygens_on_Hf": 0.62}}, "Si_O_Si_bridges": 40, "oxygens_on_one_Si": 16, "O_O_bonds": 0}, "structure_from_the_learned_potentials": {"cell_angstrom": [10.5, 10.5, 29.0], "elements": "O O O O O O O O O O Si O O Si O Si O Si Si Si O O Si O Si Si O O O O O O O O O Si Si Si Si O O O O Si Si Si Si O O O O O O Si O Si Si Si O Si Si O O O Si O O O O O O O O O Hf O O Hf O O O O Hf Hf O Hf Hf O O O O O O O Hf Hf Hf O O O Hf O O O O Hf O O O O O Hf Hf O O O O Hf O O O Hf Hf O O Hf Hf O O O Hf O Hf O O Hf Hf O Hf O Hf O O O Hg Al Al O O Hg O O Hg O O Hg Al O O O O Al", "tags": "111111010110011001101100110001111110100000001100101011010100010101000000212212122222111121121111122112211112221212222211212122112222211111212211111111111111111111", "positions_angstrom": [[0.204, 0.364, 13.411], [3.871, 6.769, 13.058], [9.286, 9.634, 10.819], [0.714, 0.847, 10.385], [9.977, 5.424, 11.091], [1.203, 5.255, 17.995], [4.453, 9.65, 6.794], [8.524, 5.545, 14.602], [8.537, 1.467, 6.345], [5.789, 8.143, 10.622], [3.662, 5.599, 11.929], [7.376, 3.233, 5.032], [0.946, 4.693, 7.034], [0.711, 4.78, 11.939], [5.654, 0.188, 10.636], [6.876, 3.673, 8.956], [5.668, 2.308, 6.557], [4.978, 2.197, 15.811], [0.547, 2.46, 10.152], [7.638, 4.477, 6.073], [7.572, 4.691, 9.999], [6.968, 2.11, 9.43], [7.037, 1.801, 5.818], [3.736, 7.984, 8.853], [9.662, 4.441, 14.531], [10.188, 10.241, 9.638], [4.227, 7.091, 6.446], [0.634, 2.072, 6.626], [2.06, 8.692, 6.927], [6.175, 9.642, 12.968], [4.342, 4.235, 12.335], [4.296, 6.03, 10.512], [6.49, 2.875, 19.419], [9.648, 3.226, 9.741], [6.153, 1.842, 16.833], [10.15, 5.696, 7.058], [6.223, 10.31, 14.454], [1.544, 3.213, 7.363], [5.978, 0.838, 9.204], [6.539, 0.26, 5.44], [0.088, 8.867, 8.76], [5.784, 6.479, 8.423], [7.687, 3.846, 7.571], [4.573, 2.698, 7.683], [3.279, 8.271, 13.265], [4.933, 7.174, 9.628], [0.469, 8.68, 7.178], [9.09, 5.178, 5.933], [1.641, 8.12, 13.392], [5.279, 3.87, 8.598], [3.808, 8.977, 14.602], [10.352, 9.984, 6.402], [0.955, 3.208, 11.541], [5.371, 9.405, 11.572], [9.738, 0.863, 8.532], [0.615, 9.491, 16.788], [5.798, 6.813, 6.815], [9.193, 4.792, 9.834], [4.536, 1.378, 8.639], [9.944, 0.983, 6.932], [3.575, 8.362, 7.264], [3.795, 9.18, 11.987], [6.461, 5.6, 5.986], [2.056, 5.578, 11.634], [6.073, 9.755, 6.657], [5.93, 6.455, 15.105], [9.519, 5.755, 8.551], [6.605, 8.215, 6.505], [3.15, 3.108, 7.022], [6.627, 10.364, 8.073], [1.504, 2.949, 8.951], [10.481, 7.232, 6.661], [4.632, 1.328, 22.15], [2.112, 9.963, 16.342], [1.13, 8.049, 23.54], [1.127, 9.302, 21.957], [5.229, 1.095, 14.566], [6.378, 5.464, 22.44], [3.893, 4.533, 17.972], [1.132, 6.577, 22.152], [6.378, 4.089, 23.91], [8.126, 9.304, 21.957], [9.879, 5.466, 22.44], [4.631, 2.797, 23.542], [10.442, 4.5, 15.944], [7.551, 6.219, 16.193], [4.594, 5.432, 16.066], [2.656, 4.826, 15.489], [8.129, 6.58, 22.15], [4.44, 7.382, 19.325], [3.627, 7.258, 16.76], [1.133, 4.051, 21.96], [9.735, 8.294, 19.345], [7.655, 10.322, 18.003], [2.979, 6.312, 18.699], [0.993, 9.174, 19.974], [1.565, 3.595, 16.757], [2.881, 1.649, 23.967], [2.879, 4.09, 23.918], [8.271, 7.925, 16.586], [8.164, 4.127, 19.647], [9.875, 1.651, 23.967], [2.881, 6.901, 23.968], [6.254, 5.241, 20.224], [3.436, 2.059, 16.457], [10.172, 6.425, 18.59], [9.767, 10.066, 16.111], [6.379, 9.341, 23.915], [8.13, 1.332, 22.141], [4.63, 6.579, 22.148], [2.547, 10.442, 20.015], [9.877, 0.215, 22.441], [4.62, 3.803, 19.773], [6.378, 6.898, 23.967], [9.879, 6.9, 23.966], [4.636, 9.304, 21.955], [4.627, 4.052, 21.959], [2.879, 0.215, 22.44], [7.205, 7.74, 19.492], [8.552, 5.328, 17.973], [1.128, 1.327, 22.157], [2.807, 0.759, 18.115], [4.631, 8.049, 23.54], [9.946, 0.214, 20.319], [2.88, 9.342, 23.909], [8.129, 2.799, 23.536], [5.966, 1.02, 18.62], [4.156, 1.911, 19.173], [8.13, 4.056, 21.954], [6.384, 1.648, 23.964], [8.129, 8.049, 23.541], [9.878, 4.092, 23.911], [6.382, 0.212, 22.439], [3.131, 5.121, 20.337], [9.702, 5.43, 20.273], [9.692, 1.23, 14.745], [8.056, 9.369, 19.8], [6.51, 0.11, 20.336], [1.129, 2.8, 23.544], [4.46, 10.131, 17.675], [2.88, 5.462, 22.444], [9.874, 9.342, 23.912], [1.506, 7.36, 19.504], [6.032, 5.85, 17.557], [0.136, 8.91, 12.193], [5.967, 6.651, 19.143], [7.92, 9.606, 16.388], [0.631, 2.016, 15.856], [1.431, 2.301, 18.469], [2.326, 0.642, 14.313], [6.056, 9.315, 15.759], [9.229, 2.614, 19.118], [3.382, 2.594, 13.069], [0.54, 7.878, 16.935], [0.35, 4.932, 13.488], [1.466, 6.628, 15.336], [4.312, 8.883, 16.327], [0.67, 10.361, 18.223], [5.173, 3.682, 15.276], [9.108, 3.003, 14.083], [7.783, 0.191, 14.839], [10.486, 1.468, 19.101]]}, "structure_after_r2SCAN": {"cell_angstrom": [10.5, 10.5, 29.0], "elements": "O O O O O O O O O O Si O O Si O Si O Si Si Si O O Si O Si Si O O O O O O O O O Si Si Si Si O O O O Si Si Si Si O O O O O O Si O Si Si Si O Si Si O O O Si O O O O O O O O O Hf O O Hf O O O O Hf Hf O Hf Hf O O O O O O O Hf Hf Hf O O O Hf O O O O Hf O O O O O Hf Hf O O O O Hf O O O Hf Hf O O Hf Hf O O O Hf O Hf O O Hf Hf O Hf O Hf O O O Hg Al Al O O Hg O O Hg O O Hg Al O O O O Al", "tags": "111111010110011001101100110001111110100000001100101011010100010101000000212212122222111121121111122112211112221212222211212122112222211111212211111111111111111111", "positions_angstrom": [[0.747, 0.312, 13.538], [3.873, 6.613, 13.012], [9.408, 9.629, 10.886], [0.725, 0.875, 10.391], [9.875, 5.425, 11.146], [1.171, 4.904, 18.097], [4.453, 9.65, 6.794], [8.47, 5.095, 14.67], [8.537, 1.467, 6.345], [5.79, 8.059, 10.611], [3.541, 5.542, 11.808], [7.376, 3.233, 5.032], [0.946, 4.693, 7.034], [0.643, 4.802, 11.94], [5.671, 0.126, 10.627], [6.876, 3.673, 8.956], [5.668, 2.308, 6.557], [5.093, 1.896, 15.738], [0.55, 2.486, 10.153], [7.638, 4.477, 6.073], [7.55, 4.696, 10.003], [6.967, 2.109, 9.439], [7.037, 1.801, 5.818], [3.736, 7.984, 8.853], [9.734, 4.154, 14.559], [10.23, 10.253, 9.638], [4.227, 7.091, 6.446], [0.634, 2.072, 6.626], [2.06, 8.692, 6.927], [6.285, 9.444, 12.919], [4.006, 4.027, 12.07], [4.234, 5.974, 10.439], [6.501, 2.491, 19.459], [9.65, 3.248, 9.746], [6.19, 1.577, 16.83], [10.15, 5.696, 7.058], [6.334, 10.062, 14.419], [1.544, 3.213, 7.363], [5.978, 0.838, 9.204], [6.539, 0.26, 5.44], [0.088, 8.867, 8.76], [5.784, 6.479, 8.423], [7.687, 3.846, 7.571], [4.573, 2.698, 7.683], [3.327, 8.136, 13.263], [4.912, 7.139, 9.606], [0.469, 8.68, 7.178], [9.09, 5.178, 5.933], [1.692, 8.027, 13.389], [5.279, 3.87, 8.598], [3.869, 8.789, 14.622], [10.352, 9.984, 6.402], [0.954, 3.245, 11.544], [5.409, 9.327, 11.55], [9.738, 0.863, 8.532], [0.655, 9.118, 16.854], [5.798, 6.813, 6.815], [9.165, 4.806, 9.833], [4.536, 1.378, 8.639], [9.944, 0.983, 6.932], [3.575, 8.362, 7.264], [3.845, 9.105, 12.03], [6.461, 5.6, 5.986], [1.926, 5.69, 11.584], [6.073, 9.755, 6.657], [5.952, 6.149, 15.211], [9.519, 5.755, 8.551], [6.605, 8.215, 6.505], [3.15, 3.108, 7.022], [6.627, 10.364, 8.073], [1.504, 2.949, 8.951], [10.481, 7.232, 6.661], [4.615, 0.915, 22.214], [2.178, 9.576, 16.484], [1.113, 7.636, 23.604], [1.11, 8.89, 22.021], [5.305, 0.838, 14.469], [6.362, 5.052, 22.504], [3.818, 4.134, 17.993], [1.115, 6.165, 22.216], [6.361, 3.677, 23.974], [8.109, 8.892, 22.021], [9.863, 5.054, 22.504], [4.615, 2.385, 23.606], [10.53, 4.234, 15.957], [7.598, 5.852, 16.276], [4.629, 5.151, 16.193], [2.653, 4.426, 15.549], [8.112, 6.168, 22.214], [4.453, 7.006, 19.314], [3.629, 6.921, 16.717], [1.116, 3.639, 22.024], [9.722, 7.933, 19.41], [7.731, 9.985, 18.006], [2.958, 5.932, 18.827], [0.959, 8.795, 20.056], [1.548, 3.302, 16.953], [2.865, 1.237, 24.032], [2.862, 3.678, 23.982], [8.301, 7.586, 16.543], [8.169, 3.728, 19.735], [9.858, 1.239, 24.031], [2.865, 6.489, 24.032], [6.241, 4.853, 20.27], [3.496, 1.615, 16.259], [10.129, 6.066, 18.717], [9.876, 9.674, 16.031], [6.362, 8.929, 23.979], [8.113, 0.92, 22.206], [4.613, 6.167, 22.212], [2.577, 9.996, 20.048], [9.86, -0.198, 22.505], [4.636, 3.403, 19.868], [6.362, 6.486, 24.031], [9.863, 6.488, 24.03], [4.619, 8.892, 22.019], [4.61, 3.64, 22.023], [2.862, -0.197, 22.504], [7.215, 7.384, 19.448], [8.558, 4.964, 18.038], [1.112, 0.915, 22.221], [2.847, 0.306, 18.254], [4.614, 7.636, 23.604], [9.932, -0.151, 20.367], [2.863, 8.93, 23.973], [8.113, 2.386, 23.6], [6.039, 0.655, 18.621], [4.19, 1.542, 19.128], [8.113, 3.644, 22.018], [6.367, 1.236, 24.029], [8.112, 7.637, 23.605], [9.861, 3.68, 23.975], [6.365, -0.2, 22.503], [3.133, 4.722, 20.382], [9.691, 5.038, 20.343], [9.856, 0.939, 14.769], [8.045, 9.007, 19.862], [6.494, -0.256, 20.342], [1.113, 2.388, 23.608], [4.548, 9.786, 17.678], [2.864, 5.05, 22.509], [9.858, 8.93, 23.976], [1.489, 6.988, 19.595], [6.051, 5.426, 17.63], [0.294, 8.816, 12.128], [5.98, 6.27, 19.208], [7.998, 9.28, 16.375], [0.552, 1.72, 16.07], [1.49, 1.891, 18.547], [2.47, 0.53, 14.618], [6.145, 9.059, 15.715], [9.268, 2.265, 19.126], [3.07, 3.162, 13.682], [0.572, 7.507, 17.015], [0.35, 4.861, 13.528], [1.469, 6.362, 15.364], [4.384, 8.564, 16.325], [0.626, 9.986, 18.278], [5.149, 3.395, 15.204], [9.362, 2.686, 14.011], [7.89, -0.046, 14.833], [10.486, 1.078, 19.13]]}, "run_times": ["melt and quench of 2 cells with the learned potential PET-MAD, 64 runs (162 atoms): 2,296 to 6,358 s each on 4 vCPUs (AMD EPYC, Intel Xeon).", "r²SCAN relaxation, 126 runs (162 atoms): 115 to 1,462 s each on 16 vCPUs (AMD EPYC, Intel Xeon).", "HSE06 single point, 4 runs (162 atoms): 617 to 666 s each on 16 vCPUs (AMD EPYC)."]}